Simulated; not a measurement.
{"formula": "Fr2SrF4", "space_group": "I4/mmm", "property": "relaxed structure and formation energy", "method": {"name": "r²SCAN", "program": "dft", "known_error": "On oxides and halides in our tests, it missed measured formation enthalpies by 0.07 eV per atom and volumes by 1% on average."}, "notes": ["A learned potential took the relaxation's first steps, and DFT finished it. No distortion of lower symmetry was looked for, except any that an order of spins or orbitals brings, so the crystal may be unstable against one.", "The values with spin–orbit coupling rest on a further run, with no atom moved. All the others leave it out.", "The hull is built from a list of measured and predicted phases of these elements, in the same method. Most of those were relaxed by a learned potential and then loosely by DFT, which in a few left the potential's cell as it was.", "A label such as F1 counts that element's sites, in the structure's order.", "Our list of phases has no other structure of this formula, so none was compared.", "Nearly all the compounds of Fr from which the hull is built are copies of like elements' compounds, so a missing competing phase is likelier than usual.", "Francium has no stable isotope, so this crystal is radioactive.", "The gap of a halide in r²SCAN is typically 25 to 35% too narrow, by our tests.", "With spin–orbit coupling a gap in r²SCAN is usually too narrow, so it needn't be nearer the real one than the gap without."], "values": {"formation_energy_eV_per_atom": -3.388, "energy_above_hull_meV_per_atom": 7, "band_gap_eV": 5.92, "gap_is_direct": false, "least_direct_gap_eV": 6.01, "density_g_per_cm3": 5.85, "volume_Å3_per_atom": 24.72, "magnetic_order": "none", "formation_energy_with_spin_orbit_eV_per_atom": -3.389, "band_gap_with_spin_orbit_eV": 5.81, "least_direct_gap_with_spin_orbit_eV": 5.94, "dimensions_of_bonding": 3, "is_polar": false, "nearest_neighbours_Å": {"Sr–F": 2.38, "Fr–F": 2.96}, "neighbours": {"Fr": "9 F (1 at 2.96, 4 at 3.30 and 4 at 3.37 Å)", "Sr": "6 F (4 at 2.38 and 2 at 2.41 Å) [SrF₆ octahedron]", "F1": "2 Sr at 2.38 Å (180° apart) and 4 Fr at 3.30 Å", "F2": "1 Sr at 2.41 Å and 5 Fr (1 at 2.96 and 4 at 3.37 Å)"}, "lowest_mixture_of_other_formulas": [{"formula": "FrF", "space_group": "Fm-3m", "share_of_atoms": 0.571, "formation_energy_eV_per_atom": -2.761, "structure_is_by_analogy": true}, {"formula": "SrF2", "space_group": "Fm-3m", "share_of_atoms": 0.429, "formation_energy_eV_per_atom": -4.24, "structure_is_from": "the Materials Project"}], "energy_above_that_mixture_meV_per_atom": 7}, "structure": {"cell": {"a": 4.756, "c": 15.302}, "sites": [["Fr", "4e", 0, 0, 0.3509], ["Sr", "2a", 0, 0, 0], ["F", "4c", 0, 0.5, 0], ["F", "4e", 0, 0, 0.1572]], "relaxed_in": "r²SCAN", "before_relaxation": {"source": "a guess, made by putting other elements into another crystal's structure, with its cell estimated from like compounds, by learned potentials and a fit to DFT's volumes", "space_group": "I4/mmm", "cell": {"a": 4.816, "c": 15.376}, "sites": [["Fr", "4e", 0, 0, 0.3513], ["Sr", "2a", 0, 0, 0], ["F", "4c", 0, 0.5, 0], ["F", "4e", 0, 0, 0.1596]]}}, "notes_on_the_results": {"notes": ["Through its 6 F, Sr shares corners with 4 Sr (Sr–F–Sr 180°). That count leaves out Fr.", "The formation energy is relative to bcc Fr (a calculated form, as the solid has never been made), fcc Sr (ferromagnetic in r²SCAN, unlike the real metal; the moments lower that metal by about 8 meV per Sr atom) and F₂ molecules.", "The relaxed crystal is itself among the listed phases, one built by analogy with a form of Cs₂CaF₄.", "No moments survive from a start with parallel spins.", "The band gap is indirect, from the zone-boundary point k = (0, 0, 1) to Γ. The least direct gap lies at Γ. Here k is in the reciprocal axes of the conventional cell."]}, "run_times": {"relaxation_and_ground_state": ["The learned potential PET-MAD, first guess at the structure, which DFT may not use (7 atoms): 10 s on 4 vCPUs (AMD EPYC).", "r²SCAN single point, 3 runs (7 atoms): from 7 s (32 k-points) to 16 s (75 k-points, spin-polarised) on 4 vCPUs, summing to 31 s.", "r²SCAN relaxation (7 atoms, 75 k-points, 6 steps): 34 s on 4 vCPUs (Intel Xeon).", "r²SCAN single point with band energies, 2 runs (7 atoms, 75 k-points): 8 s (bands at 39 k-points) and 8 s (bands at 6 k-points) on 4 vCPUs.", "r²SCAN+SOC single point with band energies (7 atoms, 32 k-points, bands at 10 k-points): 57 s on 4 vCPUs (Intel Xeon).", "r²SCAN+SOC single point with band energies (7 atoms, 32 k-points, with a search for the band edges over many further k-points): 28 s on 16 vCPUs (AMD EPYC).", "Together these used 17 vCPU-minutes."]}}